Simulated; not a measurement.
{"formula": "NiInGe", "space_group": "F-43m", "property": "plasma frequency and Fermi velocity", "method": {"name": "r²SCAN", "program": "The DFT code and BoltzTraP2 26.3.1", "known_error": "In our tests on 28 metals, its plasma frequencies missed the measured ones by 13% in the median and were mostly too high, most of all in the magnets Fe and FeSn, at 1.7 and 2.6 times the measured."}, "notes": ["BoltzTraP2 interpolated the bands from 145 irreducible k-points. The sums over the Fermi surface are at 300 K, without spin–orbit coupling. The plasma frequency is Drude's, unscreened. All electrons are taken to have one mean free path λ, which isn't calculated. Correlations that make electrons heavier are left out."], "structure": {"cell": {"a": 5.929}, "sites": [["Ni", "4a", 0, 0, 0], ["In", "4c", 0.25, 0.25, 0.25], ["Ge", "4d", 0.75, 0.75, 0.75]], "relaxed_in": "r²SCAN", "starting_structure": "a calculated one from the Open Quantum Materials Database"}, "values": {"plasma_frequency_eV": 6.84, "rms_fermi_velocity_1e5_m_per_s": 9.58, "resistivity_times_mean_free_path_1e-16_ohm_m2": 10.5}, "ground_state": {"method": "r²SCAN", "program": "dft", "energy_above_hull_meV_per_atom": 54, "magnetic_order": "none"}, "notes_on_the_results": {"notes": ["On their own k-mesh, these sums have 0.34 states per eV and atom at the Fermi level."]}, "run_times": {"this_property": ["r²SCAN single point with band energies, 3 runs (3 atoms, 1,024 k-points): from 5 s (bands at 56 k-points) to 14 s (bands at 320 k-points) on 4 vCPUs (AMD EPYC), summing to 26 s.", "BoltzTraP2, band interpolation and Boltzmann transport, 2 runs (3 atoms, 4 bands): 7 s (145 irreducible k-points) and 8 s (56 irreducible k-points) on 4 vCPUs (AMD EPYC).", "Together these used 2.7 vCPU-minutes."]}}